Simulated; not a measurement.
{"formula": "BaCaCuF7", "space_group": "P2_1/c", "property": "altermagnetism and spin splitting", "method": {"name": "r²SCAN", "program": "dft", "known_error": "Its classing of a given order agreed with a second analysis for all 137 antiferromagnets in our tests, so it is as sure as the calculated order and structure."}, "notes": ["The remaining notes are on the crystal's structure and ground state.", "r²SCAN can choose the wrong magnetic order, or give one to a crystal that really has none."], "caution": "The crystal's structure or ground state is in some doubt; see the notes after the results.", "values": {"is_altermagnet": false, "largest_spin_moment_within_a_sphere_μB": 1.21, "best_other_order_less_best_altermagnet_meV_per_magnetic_atom": -2.3}, "structure": {"cell": {"a": 5.482, "b": 10.864, "c": 9.375, "beta": 92.11}, "sites": [["Ba", "4e", 0.2319, 0.1527, 0.4809], ["Ca", "4e", 0.225, 0.5769, 0.3621], ["Cu", "4e", 0.3085, 0.655, 0.6974], ["F", "4e", 0.0305, 0.7321, 0.7739], ["F", "4e", 0.1124, 0.5268, 0.1438], ["F", "4e", 0.1424, 0.5214, 0.6087], ["F", "4e", 0.2294, 0.7406, 0.5275], ["F", "4e", 0.3995, 0.5562, 0.8534], ["F", "4e", 0.4134, 0.1048, 0.9055], ["F", "4e", 0.5036, 0.7126, 0.2718]], "relaxed_in": "r²SCAN", "starting_structure": "a calculated one from the Alexandria database"}, "ground_state": {"method": "r²SCAN", "program": "dft", "energy_above_hull_meV_per_atom": 16, "magnetic_order": "antiferromagnetic"}, "notes_on_the_results": {"notes": ["In the calculated order, spins are parallel out to 5.12 Å, and opposed in 1/3 of the Cu–Cu pairs at 5.48 Å and in all at 5.89 Å. The real crystal's pattern can be another.", "It isn't an altermagnet, since an inversion takes one spin's atoms to the other's, which makes the two spins' bands the same at every k-point. Of the orders that were searched, the best altermagnet lies 2.3 meV per Cu higher. That compares the best order of each sort on the structure and k-points of the search's rougher runs, and so leaves out what each gains by relaxing.", "The remaining notes are on the crystal's structure and ground state.", "Without a U, the gap in r²SCAN of a compound with moments on an open d shell can be several times too narrow."]}}